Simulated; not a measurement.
{"what": "The least recoil energy that knocks AlCl off a surface, as in sputtering and in the ion step of plasma atomic layer etching", "surface": "bare Al(110), then modified (added Cl: 4 in the cell, or 4.4 per nm²)", "kick": "It's given to the group AlCl, led by its Al, with ligands that it shared with its neighbours, along the outward normal. All its atoms get the same velocity, whereas a real collision usually hits one. Of a recoil of the Al alone, only 43% would be the motion of the group as a whole, so its threshold could be quite different.", "series": "Other records change the material, its ending, the modifier, its coverage, the kicked atoms or the angle.", "method": "Born–Oppenheimer molecular dynamics in plane-wave PAW DFT, with r²SCAN in VASP, a cutoff of 400 eV and no dipole correction. It has a shifted 2×2 mesh, Gaussian smearing of 0.2 eV, whose free energy it follows, and the PAW files Al and Cl.", "search": "The kicked atoms are given one common velocity, and the rest start still, at 0 K. Velocity Verlet moves them on VASP's forces, with no thermostat and a time step that keeps each move under about 0.1 Å. As bonds stretch, the electrons are solved again from spin-polarised starts, and a lower state is taken. A trial near the threshold then goes back to about where that state became the lower. The energy that it still gains is added to the outward motion of the kicked atoms and their ligands. A trial ends once the leading atom has turned back, or has come clear, with whatever it carries, by 2.5 Å more than the covalent radii's sum and at least 4 Å, or by 0.8 Å less once it's over the whole slab and pulled by under 0.2 eV/Å. One that does neither in 1.6 ps or 700 steps, or that nears the slab's next image, counts as not leaving. One that is clear counts as leaving if it has energy to spare. That is its kinetic energy along the normal, less the binding that remains and the numerical drift of the total energy, of which a hot molecule, or one with atoms that weren't kicked, is charged only its rise's share. The binding comes from the slab and the fragment calculated apart, each neutral and as it stands. Kicks are tried until one that takes it off and one that doesn't lie within 6%. That assumes that a stronger kick never does less, which can fail where the atom runs into others or can take them with it. Where that seemed likely, a weaker kick was tried too.", "limits": "This is one site and one direction, and counts only the first flight. What leaves is taken to be neutral, and the electrons stay in their lowest state that was found. Their total spin is free to change, which a real flight may be too quick for, and would then cost more. There are no vibrations, which would spread the threshold, and no spin–orbit coupling, which would lower it for a heavy open-shell atom. It isn't the ion energy at which sputtering begins, since an ion passes on only part of its energy, and that has to be turned outwards.", "check_against_measurements": "Three thresholds in r²SCAN were checked against electron-beam damage. A threshold's largest part is the energy to free an atom, which was checked by 24 elements' cohesive energies, without zero-point or spin–orbit terms. In r²SCAN those are a mean of 0.36 eV (6%) off, and the differences between elements 0.51 eV (25%), of which 94% have the right sign. The three thresholds meet the marks that were set beforehand, but those differences miss theirs, of 20%, so a comparison between elemental solids is rough. Al's own cohesive energy is 3.61 eV, 6.5% over the measured one (Kittel, 2005). Its bonds to other elements weren't checked.", "slab": "Al₆₄Cl₄, over 90 Å². The slab was cut from the bulk crystal, with 8 atomic layers. The lowest 3 are held at the bulk's places. The modified layer is the lowest, in r²SCAN+rVV10 in our DFT code, of those that learned potentials proposed after 6,482 trial structures. A plasma leaves a layer that is less ordered, and often thicker. Its lattice is r²SCAN+rVV10's, from our DFT code. Its free atoms were relaxed in r²SCAN in VASP, to a largest force of 0.03 eV/Å.", "threshold_in_r²SCAN": {"eV": 3.15, "between_eV": [3.041, 3.208], "found": "where the spare energy vanishes, by interpolation", "the_Al_leaves_just_above_it_as": "AlCl", "ratio_to_the_frozen_removal_energy": 1.1}, "the_kicked_atoms": {"about": "In r²SCAN, before the kick. Bonds are judged by distance, up to 1.25 times the covalent radii's sum, but none is counted between a compound's cations, and only one for an H on a non-metal. Bader's charges scatter by about 0.1 e between like atoms.", "kicked_mass_Da": 62.4, "depth_of_the_Al_under_the_highest_atom_Å": 2.12, "bonds_to_the_rest_Å": {"Al–Al": [2.81, 2.81, 2.81, 2.81, 2.9, 2.9, 2.94], "Al–Cl": [2.48], "Cl–Al": [2.27]}, "bonds_within_the_group_Å": {"Al–Cl": [2.47]}, "in_the_way": "Going straight, a kicked Al would pass 1.71 Å from Cl 64. They're 2.48 Å apart at rest, and their covalent radii sum to 2.23. So it probably has to squeeze past, and the threshold may not be a measure of its bonds alone.", "Bader_charges_e": {"the_kicked_Al": 0.66, "the_whole_group": -0.2, "mean_of_the_atoms_that_hold_it": {"Al": 0.16, "Cl": -0.86}}}, "frozen_removal_energy": {"about": "The energy to take the kicked atoms far away with every atom frozen, theirs and the slab's, as single points on the r²SCAN structure. The slab and the free atoms are each neutral, and each the lowest that a few starting spins led to. The other methods start from r²SCAN's electronic states, and only rVV10 has long-range dispersion. Nothing relaxes, so it's more than a desorption energy.", "eV": {"r²SCAN": 2.87, "r²SCAN+rVV10": 3.15, "PBEsol": 3.03, "RPBE": 1.99}, "the_methods": "agree that it costs energy", "spread_eV": 1.17, "spread_%_of_r²SCAN's": 40.6, "moments_in_r²SCAN_μB": {"free AlCl": 0, "the slab that is left": 0.0}}, "trials_in_r²SCAN": [{"kick_eV": 3.041, "outcome": "AlCl comes clear, but would fall back", "after_fs": 326, "steps_calculated": 88, "highest_rise_of_the_group's_centre_Å": 3.99, "kinetic_energy_along_the_normal_eV": 0.02, "binding_that_remains_eV": 0.14, "spare_eV": -0.07, "drift_of_the_total_energy_%_of_the_kick": -1.7}, {"kick_eV": 3.208, "outcome": "AlCl leaves", "after_fs": 249, "steps_calculated": 69, "highest_rise_of_the_group's_centre_Å": 4.07, "kinetic_energy_along_the_normal_eV": 0.2, "binding_that_remains_eV": 0.17, "spare_eV": 0.04, "drift_of_the_total_energy_%_of_the_kick": -0.2}, {"kick_eV": 3.463, "outcome": "AlCl leaves", "after_fs": 212, "steps_calculated": 61, "highest_rise_of_the_group's_centre_Å": 4.09, "kinetic_energy_along_the_normal_eV": 0.48, "binding_that_remains_eV": 0.19, "spare_eV": 0.31, "drift_of_the_total_energy_%_of_the_kick": -0.8}, {"kick_eV": 4.321, "outcome": "AlCl leaves", "after_fs": 168, "steps_calculated": 56, "highest_rise_of_the_group's_centre_Å": 4.19, "kinetic_energy_along_the_normal_eV": 1.25, "binding_that_remains_eV": 0.18, "spare_eV": 1.12, "drift_of_the_total_energy_%_of_the_kick": -1.0}], "the_slowest_flight_that_left": {"about": "In r²SCAN, after the kick of 3.208 eV. The rise, the kinetic energy and the pull are along the normal, for the centre of mass of the kicked atoms with any ligands that hung on them, less any that have broken away. Their moment is that within the PAW spheres, which hold only part of it.", "columns": ["fs", "rise_Å", "kinetic_energy_eV", "the_cell's_potential_energy_eV", "pull_back_eV_per_Å", "moment_μB"], "rows": [[17.05, 0.51, 2.48, 0.65, 2.33, 0.0], [40.2, 1.06, 1.42, 1.02, 0.85, 0.0], [64.8, 1.56, 1.29, 1.51, 0.04, 0.0], [89.43, 2.04, 1.17, 1.62, 0.4, 0.0], [116.7, 2.53, 0.94, 1.81, 0.54, 0.0], [147.87, 3.02, 0.64, 2.08, 0.61, 0.0], [186.82, 3.5, 0.38, 2.29, 0.43, 0.0], [241.36, 4.01, 0.21, 2.57, 0.16, 0.0]], "hardest_pull_eV_per_Å": 2.42, "at_a_rise_of_Å": 0.6, "as_AlCl_comes_clear": {"angle_from_the_normal_deg": 15, "kinetic_energy_of_its_sideways_motion_eV": 0.01, "kinetic_energy_of_its_rotation_and_vibration_eV": 0.13, "kinetic_energy_of_the_slab_eV": 0.4, "largest_move_of_an_atom_of_the_slab_Å": 0.17}}, "tests_of_the_method": {"The frozen removal energy in r²SCAN on a shifted 3×4 mesh": {"eV": 2.85, "difference_eV": -0.02, "difference_%": -0.6}}, "structure": {"about": "In Å, with atoms counted from 0.", "cell": [[11.281, 0.0, 0.0], [0.0, 7.977, 0.0], [0.0, 0.0, 26.1]], "symbols": ["Al", "Al", "Al", "Al", "Al", "Al", "Al", "Al", "Al", "Al", "Al", "Al", "Al", "Al", "Al", "Al", "Al", "Al", "Al", "Al", "Al", "Al", "Al", "Al", "Al", "Al", "Al", "Al", "Al", "Al", "Al", "Al", "Al", "Al", "Al", "Al", "Al", "Al", "Al", "Al", "Al", "Al", "Al", "Al", "Al", "Al", "Al", "Al", "Al", "Al", "Al", "Al", "Al", "Al", "Al", "Al", "Al", "Al", "Al", "Al", "Al", "Al", "Al", "Al", "Cl", "Cl", "Cl", "Cl"], "positions": [[1.41, 1.994, 2.0], [1.41, 5.983, 2.0], [4.23, 1.994, 2.0], [4.23, 5.983, 2.0], [7.051, 1.994, 2.0], [7.051, 5.983, 2.0], [9.871, 1.994, 2.0], [9.871, 5.983, 2.0], [2.82, 3.988, 3.41], [2.82, 0.0, 3.41], [5.64, 3.988, 3.41], [5.64, 0.0, 3.41], [8.461, 3.988, 3.41], [8.461, 0.0, 3.41], [0.0, 3.988, 3.41], [0.0, 0.0, 3.41], [4.23, 5.983, 4.82], [4.23, 1.994, 4.82], [7.051, 5.983, 4.82], [7.051, 1.994, 4.82], [9.871, 5.983, 4.82], [9.871, 1.994, 4.82], [1.41, 5.983, 4.82], [1.41, 1.994, 4.82], [5.64, 0.0, 6.228], [5.64, 3.989, 6.235], [8.458, 0.0, 6.238], [8.445, 3.989, 6.242], [0.0, 0.0, 6.245], [0.0, 3.989, 6.278], [2.822, 0.0, 6.238], [2.835, 3.989, 6.242], [7.04, 2.006, 7.72], [7.04, 5.971, 7.72], [9.866, 1.981, 7.72], [9.866, 5.996, 7.719], [1.414, 1.982, 7.72], [1.414, 5.996, 7.719], [4.24, 2.007, 7.721], [4.24, 5.971, 7.721], [8.448, 3.989, 9.13], [8.458, 0.0, 9.091], [-0.001, 3.99, 9.119], [-0.001, 0.0, 9.17], [2.832, 3.989, 9.13], [2.822, 0.001, 9.091], [5.64, 3.989, 9.156], [5.64, 0.0, 9.127], [9.889, 5.959, 10.619], [9.889, 2.019, 10.618], [1.39, 5.959, 10.619], [1.39, 2.019, 10.619], [4.235, 6.003, 10.62], [4.235, 1.975, 10.62], [7.044, 6.004, 10.62], [7.044, 1.974, 10.619], [-0.001, 0.001, 12.028], [-0.001, 3.989, 12.056], [2.806, 0.001, 11.805], [2.897, 3.989, 11.914], [5.64, 0.002, 12.039], [5.639, 3.989, 11.909], [8.474, 0.001, 11.805], [8.381, 3.989, 11.914], [9.57, 3.99, 13.847], [5.638, 0.005, 14.181], [1.706, 3.99, 13.846], [-0.001, 0.004, 14.173]], "held_atoms": [0, 1, 2, 3, 4, 5, 6, 7, 8, 9, 10, 11, 12, 13, 14, 15, 16, 17, 18, 19, 20, 21, 22, 23], "kicked_atoms": [57, 66], "direction_of_the_kick": [0, 0, 1], "moves_of_over_0.2_Å_by_the_end_of_the_trial_at_3.208_eV": {"Al 57": [1.62, 0.0, 4.07], "Cl 66": [-1.39, 0.0, 4.08]}}, "run_times": ["r²SCAN relaxation in VASP (68 atoms): 930 s on 32 vCPUs (AMD EPYC).", "single point in VASP (r²SCAN), 8 runs (66 to 68 atoms): 131 to 1,021 s each on 32 vCPUs (AMD EPYC, Intel Xeon).", "single points of a free atom or molecule in VASP, in several spin states (r²SCAN), 5 runs (2 atoms): 31 to 40 s each on 16 vCPUs (AMD EPYC, Intel Xeon).", "a leg of a r²SCAN trajectory in VASP, 4 runs (68 atoms): 2,286 to 5,614 s each on 32 vCPUs (AMD EPYC, Intel Xeon).", "single points in VASP (r²SCAN, r²SCAN+rVV10, PBEsol, RPBE), 2 runs (66 to 68 atoms): 200 to 258 s each on 32 vCPUs (AMD EPYC).", "single points of a free atom or molecule in VASP, in several spin states (r²SCAN, r²SCAN+rVV10, PBEsol, RPBE) (2 atoms): 104 s on 16 vCPUs (Intel Xeon).", "r²SCAN single point in VASP, with Bader's charges by critic2 (68 atoms): 165 s on 32 vCPUs (Intel Xeon)."]}